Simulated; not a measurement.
{"formula": "Cd2OS", "space_group": "Cm", "property": "Seebeck coefficient against doping and temperature", "of": {"carriers": "holes"}, "method": {"name": "Boltzmann equation at a constant relaxation time, on r²SCAN's bands with spin–orbit coupling", "program": "The DFT code and BoltzTraP2 26.3.1", "known_error": "In our tests on 18 doped crystals with gaps under 1 eV in r²SCAN, it missed 76 measured coefficients by 24 μV/K in the median, and nine in ten by under 100."}, "notes": ["BoltzTraP2 interpolated the bands from 365 k-points that symmetry leaves distinct, and misses further points near the edges by about 1 meV.", "The undoped values hang on the gap, and the coefficient above all on the assumption that electrons and holes have the same relaxation time. At 300 K they hold only for a perfect crystal, since a real one's defects can outnumber so few carriers. At 300 K the coefficient can be tens of μV/K off, since the sums count no state over 18 kT from the Fermi level.", "Each mass is that of one parabolic band with as many holes and the same conductivity or Seebeck coefficient. Those are of the holes alone, and count the undoped crystal's own among them.", "While one sign of carrier conducts, the coefficient depends on how the relaxation time changes with energy, and not on its length. The second set of values has scattering in proportion to the density of states, which in doped crystals missed measurements by more, nearly always falling short, and sometimes had the wrong sign.", "The highest power factor is sought among the dopings of 10¹⁷ to 10²¹ per cm³ that give the coefficient the carriers' own sign, and leave the Fermi level within 0.5 eV of the gap.", "Doping only moves the Fermi level in the static crystal's bands, which is crude at 10²¹ per cm³. Phonon drag and polarons are left out, and whether the crystal can be so doped or so heated isn't calculated.", "The remaining notes are on the crystal's structure and ground state.", "The gap of an oxide of Zn, Cd, In or tetravalent Sn in r²SCAN is often half the real one."], "caution": "Some of these results are doubtful; see the notes after them.", "values": {"net_doping_per_cm3": [1e+18, 1e+19, 1e+20, 1e+21], "seebeck_coefficient_microvolt_per_K": {"300 K": [591, 394, 207, 57], "600 K": [506, 476, 282, 100], "900 K": [-182, 343, 325, 142]}, "seebeck_coefficient_with_scattering_by_density_of_states_microvolt_per_K": {"300 K": [516, 321, 147, 47], "600 K": [-499, 294, 238, 79], "900 K": [-290, -369, 154, 102]}, "seebeck_coefficient_by_axis_microvolt_per_K": {"best conducting": {"300 K": [591, 394, 208, 59], "600 K": [606, 477, 282, 97], "900 K": [11, 442, 321, 131]}, "second": {"300 K": [597, 399, 206, 25], "600 K": [144, 458, 270, 96], "900 K": [-323, 19, 324, 174]}, "third": {"300 K": [570, 373, 186, 74], "600 K": [-267, 498, 346, 239], "900 K": [-339, -141, 450, 294]}}, "conductivity_over_relaxation_time_1e18_per_ohm_m_s": {"300 K": [0.031, 0.31, 2.9, 21], "600 K": [0.028, 0.24, 2.3, 19], "900 K": [0.24, 0.25, 2.0, 17]}, "conductivity_over_relaxation_time_by_axis_1e18_per_ohm_m_s": {"best conducting": {"300 K": [0.085, 0.84, 7.8, 58], "600 K": [0.07, 0.65, 6.4, 51], "900 K": [0.32, 0.6, 5.3, 44]}, "second": {"300 K": [0.0075, 0.074, 0.71, 4.2], "600 K": [0.0092, 0.055, 0.53, 3.7], "900 K": [0.21, 0.09, 0.44, 3.6]}, "third": {"300 K": [0.0017, 0.017, 0.15, 0.86], "600 K": [0.0048, 0.014, 0.13, 1.4], "900 K": [0.2, 0.062, 0.19, 2.3]}}, "undoped_seebeck_coefficient_microvolt_per_K": {"300 K": -667, "600 K": -338, "900 K": -232}, "undoped_seebeck_coefficient_with_scattering_by_density_of_states_microvolt_per_K": {"300 K": -884, "600 K": -417, "900 K": -266}, "undoped_seebeck_coefficient_by_axis_microvolt_per_K": {"best conducting": {"300 K": -340, "600 K": -154, "900 K": -94}, "second": {"300 K": -880, "600 K": -453, "900 K": -317}, "third": {"300 K": -924, "600 K": -473, "900 K": -325}}, "undoped_conductivity_over_relaxation_time_1e18_per_ohm_m_s": {"300 K": 5e-05, "600 K": 0.03, "900 K": 0.3}, "undoped_conductivity_over_relaxation_time_by_axis_1e18_per_ohm_m_s": {"best conducting": {"300 K": 6.2e-05, "600 K": 0.036, "900 K": 0.36}, "second": {"300 K": 4.5e-05, "600 K": 0.028, "900 K": 0.29}, "third": {"300 K": 4.2e-05, "600 K": 0.026, "900 K": 0.27}}, "undoped_carriers_of_each_sign_per_cm3": {"300 K": 190000000000000.0, "600 K": 1.3e+17, "900 K": 1.6e+18}, "fermi_level_below_the_valence_band_top_eV": {"300 K": [-0.11, -0.05, 0.01, 0.13], "600 K": [-0.29, -0.17, -0.05, 0.12], "900 K": [-0.43, -0.31, -0.12, 0.1]}, "conductivity_mass_in_electron_masses": {"300 K": [0.9, 0.9, 0.97, 1.3], "600 K": [1.2, 1.2, 1.2, 1.5], "900 K": [1.4, 1.4, 1.4, 1.7]}, "seebeck_mass_in_electron_masses": {"300 K": [2.1, 2.1, 2.2, 1.9], "600 K": [2.1, 2.1, 2.0, 1.8], "900 K": [2.0, 2.0, 2.0, 1.9]}, "highest_power_factor_over_relaxation_time_1e10_W_per_m_K2_s": {"300 K": 13, "600 K": 25, "900 K": 35}, "doping_at_that_power_factor_per_cm3": {"300 K": 2e+20, "600 K": 4e+20, "900 K": 7e+20}, "seebeck_coefficient_at_that_power_factor_microvolt_per_K": {"300 K": 157, "600 K": 173, "900 K": 173}, "gap_of_these_bands_eV": 0.56}, "structure": {"cell": {"a": 12.881, "b": 3.899, "c": 6.564, "beta": 102.65}, "sites": [["Cd", "2a", 0, 0, 0], ["Cd", "2a", 0.2127, 0, 0.697], ["Cd", "2a", 0.4479, 0, 0.4121], ["Cd", "2a", 0.7349, 0, 0.1439], ["O", "2a", 0.1714, 0, 0.003], ["O", "2a", 0.9079, 0, 0.2484], ["S", "2a", 0.4148, 0, 0.7768], ["S", "2a", 0.6493, 0, 0.4601]], "relaxed_in": "r²SCAN", "starting_structure": "a calculated one from the Alexandria database"}, "ground_state": {"method": "r²SCAN", "program": "dft", "energy_above_hull_meV_per_atom": 82, "magnetic_order": "none"}, "notes_on_the_results": {"notes": ["The undoped crystal's own electrons and holes change the coefficient by 10 μV/K or more up to 10¹⁸ per cm³ at 600 K and up to 10¹⁹ at 900 K, and the second set's often at heavier doping and lower temperature too. Those values, of which some even have their sign reversed, hang on the gap, and on giving electrons and holes the same relaxation time. r²SCAN usually makes a gap too narrow. HSE06 gives these bands a gap of 1.19 eV.", "The bands have a gap of 0.56 eV, against a gap of 0.56 eV without spin–orbit coupling.", "Within 0.3 eV of their top, the valence bands have maxima at Γ (one valley), at Γ (one valley, 0.21 eV lower) and at Γ (one valley, 0.30 eV lower).", "The values without an axis are for grains of all orientations side by side. In so low a symmetry the axes are the conductivity's principal ones, which are found anew at each doping and temperature. It can conduct under 5% as well along the third as it does at best, so the coefficient there is of little use, and a few carriers of the other sign can set it.", "The remaining notes are on the crystal's structure and ground state.", "Another structure of this formula, one from Alexandria in space group I-42d, lies 10 meV per atom below the crystal."]}, "run_times": {"this_property": ["r²SCAN+SOC single point with band energies, 4 runs (8 atoms, 128 k-points): from 17 s (bands at 33 k-points) to 36 s (bands at 178 k-points) on 16 vCPUs, summing to 1.7 min.", "BoltzTraP2, band interpolation and Boltzmann transport (8 atoms, 14 bands, 365 irreducible k-points): 36 s on 4 vCPUs (AMD EPYC).", "BoltzTraP2, band interpolation and search for valleys (8 atoms, 14 bands, 365 irreducible k-points): 25 s on 4 vCPUs (AMD EPYC).", "Together these used 32 vCPU-minutes."]}}